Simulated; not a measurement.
{"title": "The residual resistivity of MoSi2 (C11b) with Si on sites of Mo, 5.8 for each 100 of all its sites, which is 17% of its Mo sites", "composition, at.%": {"Mo": 27.5, "Si": 72.5}, "the perfect crystal": "MoSi2 (C11b), I4/mmm (139)", "series": ["The residual resistivity of MoSi2 (C11b) with Si on sites of Mo", "The residual resistivity of MoSi2 (C11b) with defects, about 6 for each 100 of all the crystal's sites", "The residual resistivity of silicides with Si on sites of the other element, about 6 for each 100 of all the crystal's sites"], "method": "The Kubo–Greenwood formula, summed by our own script on the levels and velocities of plane-wave PAW DFT in VASP 6.6.1, in r²SCAN, PBEsol and LDA, all on structures that PBEsol relaxed at 400 eV on 2×2×2 k-points. Each method has one self-consistent run on each cell, on 8 other inequivalent k-points, at 400 eV, with a Gaussian smearing of 0.1 eV and the PBE PAW datasets Si and Mo. The runs have no spin, and no moments were tried. A periodic cell conducts perfectly by itself, so each one's conductivity, as a mean over directions, was summed with an added scattering rate η of 0.1 to 0.5 eV (a Lorentzian's half width), and fitted to 1/(ρ + aη) + cη. The result is the cells' mean ρ, and the extrapolation is our own. The atoms are at rest, so it leaves out phonons, as well as grain boundaries, surfaces, spin–orbit coupling and localisation beyond the cell.", "structures found by": "Three supercells of different shapes each had 63 Mo and 126 Si sites. In each, 11 random Mo atoms were replaced by Si. Each cell was shaken and relaxed on the learned potential PET-MAD, and PBEsol then relaxed its atoms and its cell. The disorder is frozen in, and wasn't annealed. We didn't calculate whether the crystal would hold so much, or would hold it in this form, so a real film may instead have other defects, clusters or a second phase.", "our tests": "We compared about 680 of our results with about 3 defects for each 100 sites, in PBEsol, with the dilute limit by another method and program, which they needn't match exactly. In hosts with ample carriers, about 530 defects with no spin gave a median of 0.99 times that limit, with four fifths between 0.78 and 1.22 times, and all between 0.3 and 2.5. Another 70 weak scatterers, whose limit is under 5 µΩ·cm, gave 0.8 to 2.3 times, and 34 that were run with spin 0.2 to 1.9. In semimetals and other hosts with few carriers, 46 gave 0.1 to 3.3 times. That leaves out the cases that we call unresolved and ten whose guests lay in another place, and no larger amount was compared. The functionals share these errors, so their spread is no bound on them.", "lab check": "This method narrowly passed its lab check on crystals. r²SCAN (or PBEsol, for three with moments) was off by a factor of 1.32 on average, where our limit for passing is 1.35, against the measured residual resistivities of 21 crystals with 2 to 26% of vacancies or solutes. It gave 0.6 to 1.3 times the measured value, but 3.5 times for one nitride whose perfect crystal is unstable. It put in the right order all ten pairs that differ only in amount, and whose measured values differ by over 20%. None had interstitials or exchanged atoms, and none was of NiAl, TiN, Ru, Mo, Rh or Ir.", "doubts": ["Some of these results are doubtful; see the notes after them."], "results": {"r²SCAN": {"the residual resistivity, in µΩ·cm": 341, "the same from each cell alone, µΩ·cm": [378, 288, 356], "the same from η of 0.2 to 0.6 eV, µΩ·cm": 338, "the same for the perfect crystal, which should give zero, µΩ·cm": 3.7, "states at the Fermi level, per eV and atom": 0.22, "the perfect crystal's states there": 0.068}, "PBEsol": {"the residual resistivity, in µΩ·cm": 320, "the same from each cell alone, µΩ·cm": [351, 270, 338], "the same from η of 0.2 to 0.6 eV, µΩ·cm": 316, "the same for the perfect crystal, which should give zero, µΩ·cm": 3.2, "states at the Fermi level, per eV and atom": 0.25, "the perfect crystal's states there": 0.081}, "LDA": {"the residual resistivity, in µΩ·cm": 316, "the same from each cell alone, µΩ·cm": [347, 267, 335], "the same from η of 0.2 to 0.6 eV, µΩ·cm": 313, "the same for the perfect crystal, which should give zero, µΩ·cm": 3.1, "states at the Fermi level, per eV and atom": 0.25, "the perfect crystal's states there": 0.082}}, "the methods' range, as % of their mean": 8, "the resistivity over the number of defects for each 100 of all the sites, µΩ·cm": {"r²SCAN": 59, "PBEsol": 55, "LDA": 54}, "each element's rough share of the states at the Fermi level within the atoms' spheres, in r²SCAN, %": {"Mo": 64, "Si": 36}, "the relaxed cells, in PBEsol": {"density, g/cm³": 5.74, "the perfect crystal's density, g/cm³": 6.35, "swelling over the perfect crystal with as many sites, % by volume (unsure by 0.5 points or more)": 1.9, "the largest principal strain of any cell against the perfect crystal, at equal volumes, % (unsure by up to 2 points)": 1.1, "rms move of the atoms from their sites, Å": 0.14, "shortest and typical distance from an atom of the first element to the nearest of the second, Å": {"Mo–Mo": [3.09, 3.17], "Mo–Si": [2.51, 2.57], "Si–Si": [2.36, 2.53]}}, "the first cell": {"vectors, Å": [[-11.289, 4.83, 3.875], [6.468, 9.636, 7.828], [1.575, 8.036, -11.715]], "atoms, Å": [["Si", 1.5, 8.02, -9.02], ["Si", 1.5, 8.09, -6.49], ["Si", -3.32, 3.44, 2.43], ["Si", -1.62, 11.48, -6.59], ["Si", -1.34, 4.52, -3.81], ["Si", -1.52, 4.8, -1.25], ["Si", -1.6, 4.83, 1.23], ["Si", -0.03, 6.48, -5.14], ["Si", -0.05, 6.46, -2.52], ["Si", 1.69, 11.01, -9.0], ["Si", 1.85, 11.1, -6.44], ["Si", 1.55, 4.86, -1.21], ["Si", 1.57, 4.86, 1.26], ["Si", -6.3, 12.93, -5.33], ["Si", -6.31, 12.91, -2.56], ["Si", -6.85, 6.64, 0.0], ["Si", -6.46, 6.5, 2.55], ["Si", -6.43, 6.48, 5.1], ["Si", -4.44, 8.23, -3.94], ["Si", -4.9, 7.96, -1.35], ["Si", -4.88, 7.96, 1.26], ["Si", -3.09, 9.78, -5.31], ["Si", -3.16, 9.8, -2.58], ["Si", -3.27, 12.89, -5.24], ["Si", -3.25, 12.83, -2.62], ["Si", -3.15, 6.28, 2.59], ["Si", -1.53, 14.33, -6.54], ["Si", -1.76, 8.14, -1.36], ["Si", -1.78, 8.13, 1.32], ["Si", -0.42, 9.94, -8.07], ["Si", 0.07, 9.66, -5.21], ["Si", 0.02, 9.66, -2.59], ["Si", 0.44, 12.6, -7.67], ["Si", 0.01, 12.9, -5.11], ["Si", 0.01, 12.85, -2.58], ["Si", -0.19, 6.88, -0.01], ["Si", -0.17, 6.47, 2.45], ["Si", -0.08, 6.51, 5.23], ["Si", 1.67, 8.05, -1.28], ["Si", 1.66, 8.02, 1.29], ["Si", 3.27, 9.56, -5.13], ["Si", 3.23, 9.64, -2.58], ["Si", 1.46, 5.16, 3.72], ["Si", 3.23, 12.85, -5.17], ["Si", 3.24, 12.84, -2.59], ["Si", 3.29, 6.42, 2.6], ["Si", 4.84, 14.45, -6.49], ["Si", -7.76, 11.53, -4.0], ["Si", -8.12, 11.25, -1.31], ["Si", -8.07, 11.23, 1.29], ["Si", -6.53, 16.06, -5.19], ["Si", -6.49, 16.06, -2.64], ["Si", -6.49, 9.61, 2.59], ["Si", -6.5, 9.63, 5.19], ["Si", -4.89, 11.2, -1.31], ["Si", -4.9, 11.21, 1.29], ["Si", -4.53, 8.21, 3.92], ["Si", -3.21, 16.05, -5.2], ["Si", -3.28, 16.09, -2.62], ["Si", -3.18, 9.77, 2.54], ["Si", -3.15, 9.74, 5.25], ["Si", -1.57, 11.3, -1.24], ["Si", -1.6, 11.27, 1.23], ["Si", -0.04, 16.09, -5.17], ["Si", -0.03, 16.1, -2.61], ["Si", -0.01, 9.63, 2.58], ["Si", 0.0, 9.62, 5.2], ["Si", 1.61, 11.25, -1.23], ["Si", 1.59, 11.24, 1.25], ["Si", 3.2, 16.05, -5.19], ["Si", 3.23, 16.08, -2.61], ["Si", 3.22, 9.63, 2.62], ["Si", 3.21, 9.6, 5.19], ["Si", 4.84, 11.21, -1.27], ["Si", 4.84, 11.19, 1.32], ["Si", 6.41, 16.06, -5.16], ["Si", 6.41, 16.04, -2.57], ["Si", -6.46, 12.83, 2.6], ["Si", -6.45, 12.85, 5.18], ["Si", -4.86, 14.49, -1.3], ["Si", -4.87, 14.43, 1.29], ["Si", -4.87, 17.69, -1.3], ["Si", -4.87, 17.69, 1.29], ["Si", -4.85, 11.25, 6.51], ["Si", -4.85, 11.26, 9.09], ["Si", -3.26, 12.82, 2.6], ["Si", -3.23, 12.84, 5.19], ["Si", -1.81, 14.46, -1.32], ["Si", -1.8, 14.45, 1.32], ["Si", -1.71, 17.74, -1.31], ["Si", -1.72, 17.7, 1.31], ["Si", -1.6, 11.24, 6.53], ["Si", -0.03, 19.27, -2.6], ["Si", -0.01, 13.51, -0.03], ["Si", -0.02, 12.81, 2.57], ["Si", -0.01, 12.82, 5.17], ["Si", 1.77, 14.5, -1.28], ["Si", 1.73, 14.51, 1.29], ["Si", 1.64, 17.69, -1.25], ["Si", 1.63, 17.62, 1.3], ["Si", 1.61, 11.21, 6.5], ["Si", 1.64, 11.26, 9.09], ["Si", 3.15, 12.78, 2.61], ["Si", 3.16, 12.82, 5.18], ["Si", 4.84, 14.43, -1.27], ["Si", 4.82, 14.42, 1.36], ["Si", 4.83, 17.66, -1.31], ["Si", -1.59, 8.07, -6.52], ["Si", 4.83, 11.2, 6.53], ["Si", -1.69, 1.59, 1.22], ["Si", 6.53, 12.72, 2.6], ["Si", 0.05, 3.08, -2.49], ["Si", -4.84, 14.42, 6.52], ["Si", -4.84, 14.42, 9.12], ["Si", -3.29, 16.06, 2.61], ["Si", -3.24, 15.99, 5.18], ["Si", -1.64, 20.87, -1.29], ["Si", -8.07, 11.24, -6.54], ["Si", -1.61, 14.4, 6.5], ["Si", -8.08, 4.74, 1.25], ["Si", -0.31, 16.11, -0.03], ["Si", 0.04, 16.15, 2.64], ["Si", 0.03, 16.11, 5.18], ["Si", -6.44, 3.19, 2.56], ["Si", -4.86, 11.23, -6.55], ["Si", -4.87, 4.81, -1.36], ["Si", -4.95, 4.87, 1.14], ["Si", -3.19, 6.41, -5.17], ["Si", -3.09, 6.25, -2.69], ["Si", -3.26, 19.28, 2.66], ["Si", -9.74, 9.67, -2.64], ["Si", -9.68, 6.36, 2.62], ["Si", -8.05, 14.39, -6.52], ["Si", -8.25, 8.1, -1.36], ["Si", -8.23, 8.12, 1.35], ["Si", -6.45, 9.5, -5.21], ["Si", -6.53, 9.59, -2.66], ["Mo", 8.03, 17.64, -3.84], ["Mo", -3.27, 3.2, -0.1], ["Mo", -0.08, 6.38, -7.78], ["Mo", 0.04, 3.12, 0.11], ["Mo", 1.51, 4.81, -3.87], ["Mo", -6.47, 12.81, -7.87], ["Mo", -3.21, 9.67, -7.83], ["Mo", -4.92, 4.82, 3.85], ["Mo", -3.26, 6.42, -0.09], ["Mo", -1.61, 8.12, -3.91], ["Mo", 1.61, 8.02, -3.85], ["Mo", -7.98, 14.27, -3.89], ["Mo", -8.02, 11.24, 3.88], ["Mo", -8.1, 8.01, 3.91], ["Mo", -6.53, 9.62, -0.04], ["Mo", -4.87, 11.23, -3.94], ["Mo", -3.29, 9.65, -0.02], ["Mo", -1.61, 11.28, -3.94], ["Mo", -1.67, 8.09, 3.91], ["Mo", -0.02, 9.63, 0.0], ["Mo", 1.65, 11.23, -3.88], ["Mo", 1.6, 7.98, 3.9], ["Mo", 3.25, 9.62, 0.02], ["Mo", -6.44, 16.05, -0.01], ["Mo", 4.83, 8.02, 3.93], ["Mo", -6.44, 12.82, -0.01], ["Mo", -4.83, 14.45, -3.93], ["Mo", -4.86, 17.66, -3.93], ["Mo", -4.85, 11.21, 3.91], ["Mo", -3.31, 12.82, -0.01], ["Mo", -1.65, 14.48, -3.87], ["Mo", -1.68, 17.69, -3.9], ["Mo", -1.62, 11.23, 3.9], ["Mo", 1.62, 14.47, -3.86], ["Mo", 1.59, 17.67, -3.88], ["Mo", 1.59, 11.19, 3.89], ["Mo", 3.3, 12.81, 0.03], ["Mo", 4.83, 14.46, -3.89], ["Mo", 4.8, 17.64, -3.92], ["Mo", 4.84, 11.21, 3.93], ["Mo", 6.42, 12.82, 0.05], ["Mo", -4.85, 14.42, 3.9], ["Mo", -3.29, 16.07, -0.01], ["Mo", -3.24, 12.83, 7.81], ["Mo", -1.63, 14.44, 3.86], ["Mo", -0.01, 12.78, 7.78], ["Mo", 1.56, 14.4, 3.84], ["Mo", 3.29, 16.08, 0.03], ["Mo", -3.26, 19.28, 0.02], ["Mo", -3.25, 16.01, 7.82], ["Mo", -1.69, 17.64, 3.9], ["Mo", -0.01, 19.27, 0.01]]}, "notes_on_the_results": {"doubts": ["Above about 300 µΩ·cm, localisation and the functionals' too small gaps matter, so the true value may be far higher.", "The perfect crystal has few or slow carriers, which so few k-points sample poorly, so with few or weak defects the value may be off severalfold."]}, "run_times": ["relaxations with the learned potential PET-MAD, and not DFT, 4 runs (189 atoms): 35 to 90 s each on 4 vCPUs (AMD EPYC).", "PBEsol relaxation, in VASP, 6 runs (189 atoms): 218 to 1,805 s each on 32 vCPUs (AMD EPYC, Intel Xeon).", "r²SCAN single point with optical matrix elements, in VASP, 6 runs (189 atoms): 730 to 1,293 s each on 32 vCPUs (AMD EPYC, Intel Xeon).", "PBEsol single point with optical matrix elements, in VASP, 6 runs (189 atoms): 649 to 1,613 s each on 32 vCPUs (AMD EPYC).", "LDA single point with optical matrix elements, in VASP, 6 runs (189 atoms): 628 to 1,080 s each on 32 vCPUs (AMD EPYC)."]}